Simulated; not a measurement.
{"formula": "Sc4N", "space_group": "C2/c", "property": "orbital make-up of the electronic states", "method": {"name": "r²SCAN, with Löwdin's projections of the states", "program": "our DFT code", "known_error": "In our tests on 61 crystals, our DFT code and VASP agreed within 0.05 eV on a centre and 1 point on a share nine times in ten, but another choice of orbitals often changes a share by 10 to 60% of itself, and typically moves a centre by 0.1 eV, or by 0.3 for an early metal's d and 0.7 for a metal's p."}, "notes": ["Our DFT code projects the states on free atoms' orbitals, made orthogonal by Löwdin's method, and our own script averages over energy, so counts and shares are approximate.", "A shell's centre is the mean energy of the middle 80% of its filled states, over all its element's atoms, and its marks are the means around their 10% and 90% points. Its count includes its share of the bonds, so a formally empty shell has one too.", "What a shell has below the lowest energy that is counted, as in the 2s bands of N, O and F, is left out, so its count can be short.", "Energies are from the Fermi level, and states are counted down to −12 eV. A shell may have gaps between its marks, so its centre is a mean and needn't be a level. Weight in a distant band can pull a mark far out, and the centre too.", "Densities of states are of both spins, and are converged to about 5%, except beside narrow peaks and in dips. Those at the Fermi level are averaged over about 0.1 eV, so beside a steep edge they take in its tail.", "The rest of the states lies in shells that aren't named, such as most elements' outer s, or in no orbital, as between the atoms. Most metals' empty p shells aren't projected on, so their neighbours' counts and shares take in part of that weight.", "The d shell of Sc is wide enough to take in part of the neighbours' states, so its weight in the filled states and at the Fermi level can be too high."], "caution": "The crystal's structure or ground state is in some doubt; see the notes after the results.", "structure": {"cell": {"a": 6.4, "b": 12.901, "c": 5.718, "beta": 122.88}, "sites": [["Sc", "8f", 0.2287, 0.0585, 0.2159], ["Sc", "8f", 0.241, 0.1824, 0.7432], ["N", "4e", 0, 0.936, 0.25]], "relaxed_in": "r²SCAN", "starting_structure": "a calculated one from the Alexandria database"}, "values": {"filled_shells": {"Sc 3d": {"electrons_per_atom": 1.7, "centre_eV": -1.33, "lower_mark_eV": -4.5, "upper_mark_eV": -0.2}, "N 2p": {"electrons_per_atom": 4.3, "centre_eV": -4.5, "lower_mark_eV": -5.1, "upper_mark_eV": -3.1}}, "states_at_the_fermi_level_per_eV_per_atom": 0.84, "mean_states_per_eV_per_atom_in_ranges_from_the_fermi_level": {"−1.5 to 0 eV": 0.84, "−0.3 to 0 eV": 0.76, "0 to 0.3 eV": 0.96, "0 to 1.5 eV": 1.1}, "shares_at_the_fermi_level_percent": {"Sc 3d": 89, "N 2p": 1, "the rest": 9}, "states_at_the_fermi_level_per_eV_per_atom_of_its_element": {"Sc 3d": 0.94, "N 2p": 0.047}}, "ground_state": {"method": "r²SCAN", "program": "our DFT code", "energy_above_hull_meV_per_atom": 99, "magnetic_order": "antiferromagnetic"}, "notes_on_the_results": {"notes": ["Within 1.5 eV of the Fermi level the density of states, per eV and atom and averaged over about 0.1 eV, is highest (1.32) at +0.90 eV. Within 1.5 eV of the Fermi level it is lowest (0.53) at the lower end of that range.", "The remaining notes are on the crystal's structure and ground state.", "DFT often gives a metal weak moments that the real one lacks, so this one's may not be real.", "In its magnetic order, a distortion strains the crystal by up to 0.6% and shifts atoms by up to 0.01 Å, which is averaged out in the structure that is given."]}, "run_times": {"this_property": ["Our DFT code, r²SCAN single point with density of states (20 atoms, 168 k-points, 840-point k-mesh for the density of states, spin-polarised): 8.9 min on 16 vCPUs (AMD EPYC)."]}}